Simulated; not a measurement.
{"formula": "Nd4N2Se3", "space_group": "C2/c", "property": "elastic stiffness", "method": {"name": "r²SCAN, from the stresses under strains of about 1% with the atoms relaxed, at 0 K", "program": "our DFT code", "known_error": "In our tests of r²SCAN on semiconductors and insulators without moments, the bulk modulus was typically 6% from the measured one (167 crystals), and the shear modulus 4%, mostly too high (57)."}, "notes": ["The constants are the independent ones, in Voigt's notation, with x along a and y in the plane of a and b.", "The first three moduli are a polycrystal's, as Hill's means of Reuss's and Voigt's bounds, and they give the sound speeds and the Debye temperature. The hydrostatic bulk modulus is a single crystal's, in the limit of zero pressure. The minimum conductivity is Cahill's estimate of what vibrations alone would carry in the same solid fully disordered, at high temperature, and isn't the crystal's.", "An elastically stable crystal can still have unstable vibrations.", "With 4f held in the core, any softening from those electrons' order or their response to a strain is left out. In our tests on 19 such crystals of trivalent lanthanides, eight of them elements, the bulk modulus was typically 4% from the measured one.", "The remaining notes are on the crystal's structure and ground state.", "Nd is calculated as trivalent, with its 4f electrons held in the core, so their moment and levels are left out. Its PAW file is pslibrary's, regenerated with an added f projector that was set by agreement with VASP.", "The gap in r²SCAN is typically 20 to 30% too narrow, by our tests."], "structure": {"cell": {"a": 13.135, "b": 10.214, "c": 6.48, "beta": 90.13}, "sites": [["Nd", "8f", 0.1264, 0.1838, 0.4707], ["Nd", "8f", 0.165, 0.4206, 0.9279], ["N", "8f", 0.2057, 0.3763, 0.5849], ["Se", "4e", 0, 0.4038, 0.25], ["Se", "8f", 0.1154, 0.1314, 0.9644]], "relaxed_in": "r²SCAN", "starting_structure": "a measured one from the Crystallography Open Database"}, "values": {"bulk_modulus_GPa": 70.6, "shear_modulus_GPa": 34.9, "young_modulus_GPa": 89.8, "poisson_ratio": 0.29, "elastically_stable": true, "elastic_constants_GPa": {"C11": 126, "C12": 44.4, "C13": 48.3, "C22": 139, "C23": 50.6, "C33": 95.9, "C44": 33.2, "C55": 40.8, "C66": 35.6, "C15": 4.1, "C25": -12.8, "C35": -11.0, "C46": -10.1}, "density_g_per_cm3": 6.43, "hydrostatic_bulk_modulus_GPa": 69.3, "bulk_modulus_bounds_GPa": [69.3, 72.0], "shear_modulus_bounds_GPa": [33.3, 36.4], "universal_anisotropy_index": 0.51, "bulk_over_shear_modulus": 2.03, "young_moduli_along_x_y_z_GPa": [95.8, 107, 66.3], "linear_compressibilities_along_x_y_z_per_TPa": [3.93, 3.71, 6.79], "longitudinal_sound_speed_km_per_s": 4.27, "transverse_sound_speed_km_per_s": 2.33, "mean_sound_speed_km_per_s": 2.6, "debye_temperature_K": 267, "minimum_lattice_thermal_conductivity_W_per_m_K": 0.59}, "ground_state": {"method": "r²SCAN", "program": "our DFT code", "energy_above_hull_meV_per_atom": 0, "magnetic_order_without_4f_moments": "none"}, "run_times": {"this_property": ["Our DFT code, r²SCAN relaxation in a fixed cell for the elastic constants, 9 runs (18 atoms, 48 k-points): from 22 s (3 steps) to 41 s (5 steps) on 16 vCPUs (AMD EPYC), summing to 4.6 min."]}}